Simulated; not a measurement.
{"material": "amorphous Sn₇₁Ge₁₅Ga₁₄ oxide", "nominal_atomic_percent": {"Ga": 4.78, "Ge": 5.12, "O": 65.87, "Sn": 24.23}, "how_its_cells_were_made": "The learned potential PET-MAD-S 1.6 cooled 6 melts of about 99 atoms (starting temperature 3300 to 3700 K) at 72 to 82 K/ps, with its pressure corrected to DFT's, to 45% of their starting temperature, and then to 300 K in a few ps. VASP, in r²SCAN+rVV10 without spin, then relaxed each glass's atoms and volume at 0 K. Springs kept the hot anions from pairing. So fast a quench leaves more disorder than a real glass has, and the composition may really crystallise or unmix.", "cell": "Number 5 of 6. One cell's values scatter about the glass's.", "atoms_in_the_cell": {"Ga": 6, "Ge": 5, "O": 67, "Sn": 24}, "structure": {"method": "A learned potential's quench, last relaxed in r²SCAN+rVV10 by our DFT code.", "cubic_cell_side_angstrom": 10.825, "positions_angstrom": {"Ga": [[0.55, 2.03, 9.86], [10.67, 6.63, 2.31], [4.28, 6.27, 10.48], [4.17, 10.54, 6.22], [2.13, 8.84, 9.75], [7.47, 7.8, 10.7]], "Ge": [[6.61, 4.28, 9.24], [7.14, 2.51, 2.45], [3.11, 5.62, 7.54], [8.72, 5.49, 7.74], [1.43, 1.33, 5.13]], "O": [[1.73, 2.0, 0.7], [7.84, 3.93, 1.6], [5.6, 4.83, 10.57], [4.29, 4.34, 7.7], [3.56, 1.14, 5.11], [2.1, 2.59, 6.33], [2.18, 10.46, 10.76], [9.76, 2.14, 0.2], [0.89, 4.55, 4.92], [10.19, 6.24, 8.59], [6.05, 2.64, 9.09], [0.98, 10.55, 4.39], [1.87, 1.85, 3.4], [10.45, 2.42, 8.19], [4.39, 0.99, 7.69], [8.22, 0.87, 6.66], [8.17, 2.68, 3.93], [3.94, 7.01, 3.95], [8.51, 10.8, 3.71], [6.32, 9.87, 8.19], [10.7, 3.71, 2.2], [8.56, 6.8, 6.47], [10.56, 10.79, 1.78], [3.46, 9.66, 8.68], [5.0, 9.14, 2.85], [8.4, 4.41, 9.56], [8.08, 7.52, 8.89], [0.99, 8.56, 8.05], [0.46, 3.94, 10.32], [3.03, 4.13, 2.66], [6.45, 9.28, 0.51], [9.56, 5.6, 3.58], [2.55, 5.32, 0.16], [6.11, 2.09, 6.22], [3.89, 0.92, 2.0], [8.24, 0.72, 9.22], [10.73, 0.13, 9.6], [5.64, 3.54, 2.5], [3.12, 6.67, 8.93], [1.55, 4.85, 8.03], [7.76, 6.43, 0.98], [7.61, 8.69, 5.03], [3.53, 8.2, 0.14], [0.76, 7.78, 10.37], [6.96, 5.12, 7.74], [5.74, 7.32, 9.73], [1.95, 9.23, 2.44], [5.0, 0.3, 10.46], [3.1, 9.17, 5.82], [0.83, 0.27, 6.76], [2.65, 6.33, 6.06], [10.55, 8.36, 5.01], [10.42, 5.89, 0.67], [6.77, 6.53, 3.69], [7.34, 1.09, 1.28], [9.47, 4.38, 6.53], [9.51, 8.03, 2.72], [4.07, 3.86, 4.87], [10.61, 2.18, 5.26], [9.02, 9.07, 10.71], [5.99, 1.27, 3.37], [5.78, 10.21, 5.42], [4.65, 6.42, 1.52], [9.26, 9.4, 7.51], [5.63, 7.62, 6.52], [1.64, 6.49, 2.76], [2.21, 2.22, 8.98]], "Sn": [[2.65, 5.41, 4.28], [9.44, 4.12, 0.44], [5.64, 10.73, 1.68], [9.13, 0.26, 0.18], [4.17, 2.73, 6.55], [7.22, 0.82, 4.95], [7.37, 8.4, 7.14], [10.0, 3.7, 4.08], [9.85, 0.53, 7.79], [5.12, 9.17, 9.73], [3.98, 2.42, 3.39], [1.02, 5.84, 9.77], [1.17, 9.16, 6.15], [3.35, 7.88, 2.2], [1.82, 0.31, 1.85], [8.65, 7.11, 4.47], [0.47, 3.63, 6.84], [3.31, 0.78, 9.52], [5.58, 8.11, 4.59], [6.65, 1.09, 8.05], [1.67, 3.88, 1.27], [6.34, 5.46, 1.91], [10.02, 8.3, 9.06], [10.16, 9.78, 3.5]]}}, "density": {"method": "The volume that VASP's r²SCAN+rVV10 gave after the learned potential's quench.", "known_error": "It was 4% from the measured density (root mean square) in 45 oxide glasses and dense films.", "g_per_cm3": 6.16}, "thermal_conductivity": {"method": "Calculated by the harmonic theory of Allen and Feldman, in r²SCAN+rVV10 without spin, by our plane-wave PAW DFT code. That relaxed the cell's atoms again at its volume, to 0.003 eV/Å, and found its force constants by perturbation theory, at 500 eV and Γ. They were interpolated to 4×4×4 wavevectors, with the long-ranged forces of the Born charges. A mode's diffusivity sums its couplings to the others by the heat flux, and we gave that sum's delta function a Gaussian's standard deviation of 1.1 meV, which is four spacings of the lower half of the modes. The modes have Bose–Einstein statistics, and the structure is frozen at every temperature. Anharmonicity, the long free paths of sound waves, any electrons' heat and a film's interfaces are left out.", "known_error": "It usually reads low, and it failed its check on films. For about 55 bulk oxide glasses at room temperature, it gave a median 0.8 of the measured value, and 0.65 to 1.1 for eight in ten. About a quarter of those were measured as diffusivities, which we multiplied by our own heat capacities. For 19 oxide and nitride films the median was 0.8 too, but that range was 0.5 to 1.6, and it predicted the changes between one laboratory's films no better than assuming none. In–Zn and In–Ga–Zn oxides read 0.45 to 0.75, and no oxide of Hf or Zr could be checked. Other temperatures are nearly unchecked, and the cold values can be much lower still, as Si₃N₄'s was at 100 K.", "at_300_k_w_per_m_k": 0.788, "along_x_y_and_z_at_300_k_w_per_m_k": [0.83, 0.766, 0.768], "by_temperature_w_per_m_k": {"100 K": 0.405, "150 K": 0.554, "200 K": 0.66, "250 K": 0.735, "300 K": 0.788, "400 K": 0.854, "500 K": 0.89, "600 K": 0.912}}, "dielectric_response": {"method": "Perturbation theory in r²SCAN+rVV10 by our DFT code, on a shifted 2×2×2 mesh, with the ions' part from the harmonic modes at Γ. One soft mode can dominate that part in a cell.", "known_error": "These weren't themselves checked against measurements. In 356 oxide cells both constants were a median 2% above those of a method in VASP, whose static constant erred by about 25% against measured oxides. That one was 1.6 to 1.8 times too high for five of nine films with much La or Zr, and only 0.4 to 0.6 of the four highest measured constants, those of Nb₂O₅, SrTa₂O₆, LaLuO₃ and a bismuth borate.", "electronic_dielectric_constant": 4.12, "static_dielectric_constant": 13.0, "mean_born_charges_e": {"Ga": 3.15, "Ge": 3.72, "O": -2.03, "Sn": 4.11}}, "run_times": ["r²SCAN+rVV10 relaxation, perturbation theory with a field and Allen–Feldman sums in our DFT code (102 atoms): 614 s on 16 vCPUs (AMD EPYC)."]}